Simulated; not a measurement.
{"series": "on bare Cu(111): SiL₄ dissociates at its bond to L", "what_changes": "the ligand L", "about": "These values are gathered from the members' own records, and the series may have further members that aren't given here. A pair of members is compared in the methods that have both. The methods disagree on it if two put it in opposite orders, each by more than any stated margin, and it's otherwise too close to tell if one is within that margin. Signs are counted likewise. A percentage is null where the mean size is within the margin. Agreement between methods doesn't show that they're right.", "quantities": [{"quantity": "the barrier from the lowest earlier minimum on the surface to the saddle, in eV", "methods_and_checks": ["Plane-wave PAW DFT on slabs in the DFT code, with no zero-point terms. A learned potential proposed the structures, r²SCAN+rVV10 converged them, and any other method is a single point on those. This sort of step missed our check against measurements. Against 10 barriers from the gas to the dissociation of H₂, CH₄ and NH₃ on elemental metals, derived from experiments, r²SCAN+rVV10 was off by 0.34 eV on average (55% of their mean size), and too low in 9. Of 24 differences over 0.3 eV between those cases, r²SCAN+rVV10 had the right sign in 24, and was off by 0.26 eV (35%) on average. Most of the references are for a rigid face, where ours relaxes. That of H₂ on Ru is on the way in from the gas, where ours is a later saddle. No precursor was checked. RPBE has no dispersion term, so can put a state that dispersion binds, as it does a large adsorbed molecule, far too high. The methods' agreement is therefore also counted without it."], "members": [{"member": "Cl", "r²SCAN+rVV10": 0.78, "rev-vdW-DF2": 0.82, "RPBE": 1.37}, {"member": "H", "r²SCAN+rVV10": 0.01, "rev-vdW-DF2": 0.02, "RPBE": 0.02}], "agreement": {"margin": 0.03, "all methods but RPBE": {"on_each_member's_sign": {"agree": 1, "disagree": 0, "too_close_to_tell": 1}, "on_each_pair's_order": {"agree": 1, "disagree": 0}}, "all methods": {"on_each_member's_sign": {"agree": 1, "disagree": 0, "too_close_to_tell": 1}, "on_each_pair's_order": {"agree": 1, "disagree": 0}}, "rev-vdW-DF2 against r²SCAN+rVV10": {"on_each_member's_sign": {"agree": 1, "disagree": 0, "too_close_to_tell": 1}, "on_each_pair's_order": {"agree": 1, "disagree": 0}, "mean_difference": 0.025, "mean_absolute_difference_as_percent_of_the_mean_size": 6.3, "mean_absolute_difference_in_changes_between_members_as_percent_of_their_mean_size": 3.9}, "RPBE against r²SCAN+rVV10": {"on_each_member's_sign": {"agree": 1, "disagree": 0, "too_close_to_tell": 1}, "on_each_pair's_order": {"agree": 1, "disagree": 0}, "mean_difference": 0.3, "mean_absolute_difference_as_percent_of_the_mean_size": 75.9, "mean_absolute_difference_in_changes_between_members_as_percent_of_their_mean_size": 75.3}}}, {"quantity": "the largest rise on the whole way from the reactants to the products, any desorption included, in eV", "methods_and_checks": ["Plane-wave PAW DFT on slabs in the DFT code, with no zero-point terms. A learned potential proposed the structures, r²SCAN+rVV10 converged them, and any other method is a single point on those. This sort of step missed our check against measurements. Against 10 barriers from the gas to the dissociation of H₂, CH₄ and NH₃ on elemental metals, derived from experiments, r²SCAN+rVV10 was off by 0.34 eV on average (55% of their mean size), and too low in 9. Of 24 differences over 0.3 eV between those cases, r²SCAN+rVV10 had the right sign in 24, and was off by 0.26 eV (35%) on average. Most of the references are for a rigid face, where ours relaxes. That of H₂ on Ru is on the way in from the gas, where ours is a later saddle. No precursor was checked. RPBE has no dispersion term, so can put a state that dispersion binds, as it does a large adsorbed molecule, far too high. The methods' agreement is therefore also counted without it."], "members": [{"member": "Cl", "r²SCAN+rVV10": 0.78, "rev-vdW-DF2": 0.82, "RPBE": 1.72}, {"member": "H", "r²SCAN+rVV10": 0.01, "rev-vdW-DF2": 0.02, "RPBE": 0.47}], "agreement": {"margin": 0.03, "all methods but RPBE": {"on_each_member's_sign": {"agree": 1, "disagree": 0, "too_close_to_tell": 1}, "on_each_pair's_order": {"agree": 1, "disagree": 0}}, "all methods": {"on_each_member's_sign": {"agree": 1, "disagree": 0, "too_close_to_tell": 1}, "on_each_pair's_order": {"agree": 1, "disagree": 0}}, "rev-vdW-DF2 against r²SCAN+rVV10": {"on_each_member's_sign": {"agree": 1, "disagree": 0, "too_close_to_tell": 1}, "on_each_pair's_order": {"agree": 1, "disagree": 0}, "mean_difference": 0.025, "mean_absolute_difference_as_percent_of_the_mean_size": 6.3, "mean_absolute_difference_in_changes_between_members_as_percent_of_their_mean_size": 3.9}, "RPBE against r²SCAN+rVV10": {"on_each_member's_sign": {"agree": 1, "disagree": 0, "too_close_to_tell": 1}, "on_each_pair's_order": {"agree": 1, "disagree": 0}, "mean_difference": 0.7, "mean_absolute_difference_as_percent_of_the_mean_size": 177.2, "mean_absolute_difference_in_changes_between_members_as_percent_of_their_mean_size": 62.3}}}, {"quantity": "the saddle's energy from the gas, in eV", "methods_and_checks": ["Plane-wave PAW DFT on slabs in the DFT code, with no zero-point terms. A learned potential proposed the structures, r²SCAN+rVV10 converged them, and any other method is a single point on those. This sort of step missed our check against measurements. Against 10 barriers from the gas to the dissociation of H₂, CH₄ and NH₃ on elemental metals, derived from experiments, r²SCAN+rVV10 was off by 0.34 eV on average (55% of their mean size), and too low in 9. Of 24 differences over 0.3 eV between those cases, r²SCAN+rVV10 had the right sign in 24, and was off by 0.26 eV (35%) on average. Most of the references are for a rigid face, where ours relaxes. That of H₂ on Ru is on the way in from the gas, where ours is a later saddle. No precursor was checked. RPBE has no dispersion term, so can put a state that dispersion binds, as it does a large adsorbed molecule, far too high. The methods' agreement is therefore also counted without it."], "members": [{"member": "Cl", "r²SCAN+rVV10": 0.29, "rev-vdW-DF2": 0.47, "RPBE": 1.72}, {"member": "H", "r²SCAN+rVV10": -0.59, "rev-vdW-DF2": -0.19, "RPBE": 0.47}], "agreement": {"margin": 0.03, "all methods but RPBE": {"on_each_member's_sign": {"agree": 2, "disagree": 0}, "on_each_pair's_order": {"agree": 1, "disagree": 0}}, "all methods": {"on_each_member's_sign": {"agree": 1, "disagree": 1}, "on_each_pair's_order": {"agree": 1, "disagree": 0}}, "rev-vdW-DF2 against r²SCAN+rVV10": {"on_each_member's_sign": {"agree": 2, "disagree": 0}, "on_each_pair's_order": {"agree": 1, "disagree": 0}, "mean_difference": 0.29, "mean_absolute_difference_as_percent_of_the_mean_size": 65.9, "mean_absolute_difference_in_changes_between_members_as_percent_of_their_mean_size": 25.0}, "RPBE against r²SCAN+rVV10": {"on_each_member's_sign": {"agree": 1, "disagree": 1}, "on_each_pair's_order": {"agree": 1, "disagree": 0}, "mean_difference": 1.25, "mean_absolute_difference_as_percent_of_the_mean_size": 283.0, "mean_absolute_difference_in_changes_between_members_as_percent_of_their_mean_size": 42.0}}}, {"quantity": "the adsorption energy, in eV", "methods_and_checks": ["Plane-wave PAW DFT on slabs in the DFT code, with no zero-point terms. A learned potential proposed the structures, r²SCAN+rVV10 converged them, and any other method is a single point on those. This sort of step missed our check against measurements. Against 10 barriers from the gas to the dissociation of H₂, CH₄ and NH₃ on elemental metals, derived from experiments, r²SCAN+rVV10 was off by 0.34 eV on average (55% of their mean size), and too low in 9. Of 24 differences over 0.3 eV between those cases, r²SCAN+rVV10 had the right sign in 24, and was off by 0.26 eV (35%) on average. Most of the references are for a rigid face, where ours relaxes. That of H₂ on Ru is on the way in from the gas, where ours is a later saddle. No precursor was checked. RPBE has no dispersion term, so can put a state that dispersion binds, as it does a large adsorbed molecule, far too high. The methods' agreement is therefore also counted without it."], "members": [{"member": "Cl", "r²SCAN+rVV10": -0.48, "rev-vdW-DF2": -0.35, "RPBE": 0.35}, {"member": "H", "r²SCAN+rVV10": -0.6, "rev-vdW-DF2": -0.21, "RPBE": 0.44}], "agreement": {"margin": 0.03, "all methods but RPBE": {"on_each_member's_sign": {"agree": 2, "disagree": 0}, "on_each_pair's_order": {"agree": 0, "disagree": 1}}, "all methods": {"on_each_member's_sign": {"agree": 0, "disagree": 2}, "on_each_pair's_order": {"agree": 0, "disagree": 1}}, "rev-vdW-DF2 against r²SCAN+rVV10": {"on_each_member's_sign": {"agree": 2, "disagree": 0}, "on_each_pair's_order": {"agree": 0, "disagree": 1}, "mean_difference": 0.26, "mean_absolute_difference_as_percent_of_the_mean_size": 48.1, "mean_absolute_difference_in_changes_between_members_as_percent_of_their_mean_size": 216.7}, "RPBE against r²SCAN+rVV10": {"on_each_member's_sign": {"agree": 0, "disagree": 2}, "on_each_pair's_order": {"agree": 0, "disagree": 1}, "mean_difference": 0.935, "mean_absolute_difference_as_percent_of_the_mean_size": 173.1, "mean_absolute_difference_in_changes_between_members_as_percent_of_their_mean_size": 175.0}}}, {"quantity": "the reaction energy, in eV", "methods_and_checks": ["Plane-wave PAW DFT on slabs in the DFT code, with no zero-point terms. A learned potential proposed the structures, r²SCAN+rVV10 converged them, and any other method is a single point on those. This sort of step missed our check against measurements. Against 10 barriers from the gas to the dissociation of H₂, CH₄ and NH₃ on elemental metals, derived from experiments, r²SCAN+rVV10 was off by 0.34 eV on average (55% of their mean size), and too low in 9. Of 24 differences over 0.3 eV between those cases, r²SCAN+rVV10 had the right sign in 24, and was off by 0.26 eV (35%) on average. Most of the references are for a rigid face, where ours relaxes. That of H₂ on Ru is on the way in from the gas, where ours is a later saddle. No precursor was checked. RPBE has no dispersion term, so can put a state that dispersion binds, as it does a large adsorbed molecule, far too high. The methods' agreement is therefore also counted without it."], "members": [{"member": "Cl", "r²SCAN+rVV10": -1.48, "rev-vdW-DF2": -1.03, "RPBE": 0.32}, {"member": "H", "r²SCAN+rVV10": -1.11, "rev-vdW-DF2": -0.68, "RPBE": -0.04}], "agreement": {"margin": 0.03, "all methods but RPBE": {"on_each_member's_sign": {"agree": 2, "disagree": 0}, "on_each_pair's_order": {"agree": 1, "disagree": 0}}, "all methods": {"on_each_member's_sign": {"agree": 1, "disagree": 1}, "on_each_pair's_order": {"agree": 0, "disagree": 1}}, "rev-vdW-DF2 against r²SCAN+rVV10": {"on_each_member's_sign": {"agree": 2, "disagree": 0}, "on_each_pair's_order": {"agree": 1, "disagree": 0}, "mean_difference": 0.44, "mean_absolute_difference_as_percent_of_the_mean_size": 34.0, "mean_absolute_difference_in_changes_between_members_as_percent_of_their_mean_size": 5.4}, "RPBE against r²SCAN+rVV10": {"on_each_member's_sign": {"agree": 1, "disagree": 1}, "on_each_pair's_order": {"agree": 0, "disagree": 1}, "mean_difference": 1.44, "mean_absolute_difference_as_percent_of_the_mean_size": 110.8, "mean_absolute_difference_in_changes_between_members_as_percent_of_their_mean_size": 197.3}}}]}